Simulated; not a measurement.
{"formula": "Cs3B6H12Se4Br", "space_group": "P6_3mc", "property": "dielectric response", "method": {"name": "r²SCAN perturbation theory, at 0 K", "program": "dft", "known_error": "In our tests against measurements, in r²SCAN, electronic permittivities of main-group and closed-shell compounds were typically 4% too high (65 crystals), and static ones under 20 were 4% off (85, mostly measured at room temperature)."}, "notes": ["Harmonic stretches of bonds to H lie several per cent above the real ones.", "The indices and the reflectance, at normal incidence, hold well below the gap and above the vibrations, and the polarisability is by Clausius and Mossotti's relation.", "Tensors have x along a and y in the plane of a and b, and a Born tensor is that of the atom at its site's listed position, with a row for each direction of the field. An element's sites are numbered in the structure's order.", "The listed frequencies are harmonic, at Γ and transverse, with each degenerate set given once. Stability away from Γ wasn't calculated.", "The static permittivity is for a cell that keeps its shape, so it leaves out any part from a piezoelectric strain.", "The remaining notes are on the crystal's structure and ground state.", "The gap in r²SCAN is typically 20 to 30% too narrow, by our tests."], "values": {"static_permittivity": 5.7, "electronic_permittivity": 3.08, "ionic_permittivity": 2.62, "refractive_index": 1.76, "principal_refractive_indices": [1.755, 1.755, 1.756], "birefringence": 0.0, "reflectance_below_the_gap": 0.075, "electronic_polarisability_Å3_per_formula_unit": 43.3, "static_permittivity_tensor": [[5.87, 0, 0], [0, 5.87, 0], [0, 0, 5.36]], "electronic_permittivity_tensor": [[3.08, 0, 0], [0, 3.08, 0], [0, 0, 3.08]], "born_charges_e": [{"site": "Cs", "mean": 1.39, "tensor": [[1.31, 0.09, 0], [0.09, 1.42, 0], [0.02, -0.01, 1.45]]}, {"site": "B1", "mean": 0.58, "tensor": [[0.61, -0.31, -0.12], [-0.31, 0.26, 0.07], [-0.09, 0.05, 0.87]]}, {"site": "B2", "mean": 0.61, "tensor": [[0.66, 0.2, 0.28], [0.2, 0.89, -0.16], [0.29, -0.17, 0.28]]}, {"site": "H1", "mean": -0.36, "tensor": [[-0.2, -0.06, -0.15], [-0.06, -0.27, 0.09], [-0.06, 0.04, -0.6]]}, {"site": "H2", "mean": -0.35, "tensor": [[-0.54, 0.14, 0.08], [0.14, -0.38, -0.05], [0, 0, -0.13]]}, {"site": "H3", "mean": -0.35, "tensor": [[-0.32, -0.19, -0.09], [-0.23, -0.4, -0.07], [-0.12, -0.09, -0.35]]}, {"site": "Se1", "mean": -0.51, "tensor": [[-0.41, 0, 0], [0, -0.41, 0], [0, 0, -0.72]]}, {"site": "Se2", "mean": -0.56, "tensor": [[-0.63, 0.07, 0.05], [0.07, -0.55, -0.03], [0.04, -0.02, -0.5]]}, {"site": "Br", "mean": -1.34}], "infrared_active_frequencies_cm-1": [38, 45, 54, 55, 61, 67, 73, 78, 141, 166, 168, 169, 231, 240, 241, 478, 478, 482, 512, 547, 552, 555, 645, 719, 726, 916, 967, 1001, 1049, 1058, 1098, 1104, 1132, 1134, 2456, 2464, 2481, 2489, 2521, 2526, 2547], "permittivity_that_each_adds": [0.18, 0.04, 1.01, 0.06, 0.05, 0.07, 0.58, 0.44, 0.0, 0.02, 0.02, 0.01, 0.0, 0.02, 0.03, 0.0, 0.0, 0.0, 0.0, 0.01, 0.0, 0.0, 0.0, 0.0, 0.0, 0.0, 0.0, 0.0, 0.05, 0.02, 0.0, 0.0, 0.01, 0.0, 0.01, 0.0, 0.01, 0.0, 0.0, 0.0, 0.0], "other_optical_frequencies_cm-1": [33, 36, 39, 40, 43, 45, 46, 48, 59, 61, 65, 69, 70, 85, 145, 164, 170, 176, 188, 191, 231, 238, 241, 476, 477, 483, 511, 546, 547, 547, 553, 558, 642, 645, 647, 720, 727, 876, 883, 909, 917, 917, 968, 996, 999, 999, 1054, 1062, 1098, 1103, 1133, 1136, 2459, 2466, 2480, 2489, 2518, 2533, 2544, 2545, 2547], "highest_polar_longitudinal_frequency_cm-1": 2550}, "structure": {"cell": {"a": 10.721, "c": 8.887}, "sites": [["Cs", "6c", 0.1558, 0.8442, 0], ["B", "6c", 0.2308, 0.7692, 0.3657], ["B", "6c", 0.4363, 0.5637, 0.6689], ["H", "6c", 0.4338, 0.5662, 0.8046], ["H", "6c", 0.4963, 0.5037, 0.6174], ["H", "12d", 0.1076, 0.4044, 0.3236], ["Se", "2b", "1/3", "2/3", 0.2765], ["Se", "6c", 0.2258, 0.7742, 0.5969], ["Br", "2a", 0, 0, 0.254]], "relaxed_in": "r²SCAN", "starting_structure": "a calculated one from the Materials Project"}, "ground_state": {"method": "r²SCAN", "program": "dft", "energy_above_hull_meV_per_atom": 0, "magnetic_order": "none"}, "notes_on_the_results": {"notes": ["Of the 2.62 that the ions add to the mean permittivity, 1.01 comes from the vibration at 54 cm⁻¹ (kinetic energy 64% Cs and 30% Se), 0.58 from that at 73 cm⁻¹ (45% Br and 44% Cs) and 0.44 from that at 78 cm⁻¹ (78% Br and 19% Cs). The lowest vibration that adds 0.1 or more is at 38 cm⁻¹ (72% Cs and 15% Se), and adds 0.18. The polar vibrations' mean frequency, weighted by what each adds and taken over inverse squares, is 60 cm⁻¹.", "The lowest optical vibration's kinetic energy is 57% Se, 29% Cs and 11% B, and the highest one's 89% H and 11% B."]}, "run_times": {"this_property": ["r²SCAN DFPT Γ-point phonons, permittivity and Born charges with their ground state (52 atoms, 3×3×3 k-mesh, further k-points of its own for the field's response): 4.3 min on 16 vCPUs (Intel Xeon)."]}}